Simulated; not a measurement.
{"formula": "FeTeS", "space_group": "Pmn2_1", "property": "relaxed structure and formation energy", "method": {"name": "r²SCAN", "program": "dft", "known_error": "On compounds other than oxides and halides in our tests, it missed measured formation enthalpies by 0.06 eV per atom and volumes by 1.6% on average. Its competing phases and elements may have used any of our builds. Put on one zero, their energies agreed within 0.13 meV per atom in nine of ten, but about one magnetic run in fifty ended in another state."}, "notes": ["A learned potential took the relaxation's first steps, and DFT finished it. No distortion of lower symmetry was looked for, except any that an order of spins or orbitals brings, so the crystal may be unstable against one.", "The values with spin–orbit coupling rest on a further run, with no atom moved. All the others leave it out.", "The hull is built from a list of measured and predicted phases of these elements, in the same method. Most of those were relaxed by a learned potential and then loosely by DFT, which in a few left the potential's cell as it was.", "In our tests the cohesive energies of 22 transition metals missed by 0.4 eV per atom on average, and a compound carries its elements' errors in proportion.", "Our list of phases has no other structure of this formula, so none was compared."], "caution": "Some of these results are doubtful; see the notes after them.", "values": {"formation_energy_eV_per_atom": -0.199, "energy_above_hull_meV_per_atom": 167, "cohesive_energy_eV_per_atom": 3.5, "band_gap_eV": 0.7, "gap_is_direct": false, "least_direct_gap_eV": 1.02, "density_g_per_cm3": 6.89, "volume_Å3_per_atom": 17.31, "magnetic_order": "none", "formation_energy_with_spin_orbit_eV_per_atom": -0.195, "band_gap_with_spin_orbit_eV": 0.7, "least_direct_gap_with_spin_orbit_eV": 1.02, "dimensions_of_bonding": 3, "is_polar": true, "nearest_neighbours_Å": {"Fe–S": 2.26, "Fe–Te": 2.48}, "neighbours": {"Fe": "3 S (1 at 2.26 and 2 at 2.37 Å) and 3 Te (2 at 2.48 and 1 at 2.54 Å) [FeS₃Te₃ octahedron, angles 82 to 101°]", "Te": "3 Fe (2 at 2.48 and 1 at 2.54 Å) and 1 S at 2.56 Å", "S": "3 Fe (1 at 2.26 and 2 at 2.37 Å) and 1 Te at 2.56 Å"}, "shortest_distances_of_other_pairs_Å": {"Fe–Fe": 3.66}, "lowest_mixture_of_other_formulas": [{"formula": "FeS", "space_group": "P4/nmm", "share_of_atoms": 0.667, "formation_energy_eV_per_atom": -0.55, "structure_is_from": "the Materials Project"}, {"formula": "Te", "share_of_atoms": 0.333}], "energy_above_that_mixture_meV_per_atom": 167}, "structure": {"cell": {"a": 3.662, "b": 5.845, "c": 4.852}, "sites": [["Fe", "2a", 0, 0.228, 0], ["Te", "2a", 0, 0.6281, 0.2032], ["S", "2a", 0, 0.8881, 0.7777]], "relaxed_in": "r²SCAN", "before_relaxation": {"source": "a calculated one from the Open Quantum Materials Database", "space_group": "Pmn2_1", "cell": {"a": 3.658, "b": 5.844, "c": 4.857}, "sites": [["Fe", "2a", 0, 0.2263, 0], ["Te", "2a", 0, 0.6262, 0.2035], ["S", "2a", 0, 0.8902, 0.7705]]}}, "notes_on_the_results": {"notes": ["Through its 3 S, Fe shares corners with 6 Fe (Fe–S–Fe 101 to 121°). That count leaves out Te.", "The formation energy is relative to ferromagnetic bcc Fe, trigonal Te and orthorhombic S₈.", "This is the lowest state found from seven collinear starts. With the two compared states relaxed and with the full k-points, the best magnetic state is antiferromagnetic, with moments of up to 3.1 μB, and lies 44 meV per Fe higher.", "The band gap is indirect, from a point near k = (0, 0, 0.35) to the zone-boundary point k = (0, 0.5, 0). The least direct gap lies at the zone-boundary point k = (0, 0.5, 0). Here k is in the reciprocal axes of the conventional cell.", "Without spin–orbit coupling, a narrow gap in r²SCAN of a compound of Sb, Te, Hg or Tl can be too wide as well as too narrow."]}, "run_times": {"relaxation_and_ground_state": ["The learned potential PET-OMat, first guess at the structure, which DFT may not use (6 atoms): 10 s on 4 vCPUs (Intel Xeon).", "r²SCAN single point, 11 runs: from 6 s (6 atoms, 120 k-points, light settings) to 20 s (6 atoms, 288 k-points, spin-polarised, light settings) on 4 vCPUs (AMD EPYC), summing to 2.5 min.", "r²SCAN single point, 2 runs (spin-polarised): 10 s (12 atoms, 144 k-points, light settings) and 22 s (6 atoms, 700 k-points) on 16 vCPUs (AMD EPYC).", "r²SCAN relaxation (6 atoms, 200 k-points, 7 steps): 16 s on 4 vCPUs (AMD EPYC).", "r²SCAN relaxation (6 atoms, 320 k-points, spin-polarised, 7 steps): 23 s on 16 vCPUs (AMD EPYC).", "r²SCAN single point with band energies, 2 runs (6 atoms, 224 k-points): 10 s (bands at 11 k-points) and 16 s (bands at 214 k-points) on 4 vCPUs (AMD EPYC).", "r²SCAN+SOC single point with band energies (6 atoms, 120 k-points, bands at 15 k-points): 17 s on 4 vCPUs (AMD EPYC).", "Together these used 29 vCPU-minutes."]}}